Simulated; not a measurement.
{"step": "Mo(NH)(CO)3* → Mo(CO)3* + NH*", "face": "β-Mo₂N(001)", "about": "Part of a network of reactions for the thermal atomic layer deposition of Mo2N on itself. The slab was cut from the crystal at rev-vdW-DF2's lattice (a = 4.244, c = 7.987 Å), and is 10.3 Å thick, with its lowest 67% of atoms held and Mo and N outermost. In rev-vdW-DF2 it had the lowest surface energy of 12 endings with the film's own formula, of 8 low-index faces that aren't polar, each in its smallest cell. In rev-vdW-DF2's tests of this slab with Cl, CO and an adatom, a finer k-mesh than the energies' moved an energy of adsorption by up to 0.03 eV (1.3%), a wider cell (where the site was the same) by 0.01 eV (0.4%), and more held layers by 0.01 eV (0.6%), where the percentages are of those energies' mean size. In rev-vdW-DF2 3.5% of the bulk crystal's phonon modes are imaginary, down to 125i cm⁻¹, so it may distort, though this slab didn't. By that functional's static energies this ending would take up more N wherever the film is stable, so a lone fragment here binds to a face that would probably be partly covered. Vibrations are taken on a rigid slab, so by the reduced mass the stretch of a bond to one of its N, other than H's, can be a quarter or more too low. The film is taken to be this form of the crystal, though it may grow in another, or be amorphous.", "method": "Plane-wave PAW DFT in our DFT code. rev-vdW-DF2 made the structures and vibrations, from starts that learned potentials proposed, and r²SCAN+rVV10, optB88-vdW and RPBE are single points on those structures. optB88-vdW is close kin to rev-vdW-DF2, so their agreement shows little, and RPBE has no dispersion, so it binds large fragments too weakly. A star marks what is adsorbed. Each fragment is alone in its cell on a clean face, where a film that grows is crowded and rough. Energies are electronic, with no zero-point energy unless they say so. The slab is Mo72N36, with its lowest 72 atoms held, in a cell of 1.08 nm² by 27.5 Å, with a dipole correction. Its k-mesh is 2×2 shifted for structures and 3×3 shifted for energies, which are extrapolated from a Gaussian smearing of 0.2 eV. Each energy had a search for lower electronic states. rev-vdW-DF2's also tested for a magnet, and the other methods have spin only where it found one. Wavenumbers are with the slab held still, so by the reduced mass the stretch of a bond to one of its atoms is too low, by up to about half where that atom is much the lighter. Reactants and products are each at their lowest found, and apart, from runs that aren't among those timed here. Atoms count as bonded within 1.22 times the sum of their covalent radii plus 0.1 Å, and hollows of different stacking aren't told apart.", "search": "The learned potential PET-MAD began 18 scans and 40 guesses with the bonds half made, and refined the lowest, which it also tried at 24 other places. Another learned potential climbed from 32 copies of the lowest tops. DFT tried 2 of the lowest paths, and a lower one may exist. Moves between sites and conformers are taken to be faster than the step. One calculator jumped between all these structures, which is the likely cause of any warning on its trajectory's energy.", "known_errors": ["Against 15 barriers of small molecules on Ru, Rh, Ir and NiAl, derived from measurements (three are those of functionals that match molecular beams, one of them RPBE), the mean absolute error was 0.41 eV (46% of the mean size) in rev-vdW-DF2, 0.50 (55%) in r²SCAN+rVV10, 0.35 (39%) in optB88-vdW and 0.16 (18%) in RPBE. On average rev-vdW-DF2 put the 7 from the gas 0.56 eV (77%) too low, the 5 splittings on the surface 0.29 eV (31%) too low and the 3 recombinations 0.28 eV (22%) too high. In rev-vdW-DF2, 29 differences between them of over 0.2 eV (0.87 on average) were 58% off, and 86% had the right sign. So rev-vdW-DF2 missed our pass mark (0.2 eV and 25%, with differences under 50% off and 85% right in sign). RPBE met it. Trends between faces are barely tested. No measured case had a halogen, a precursor or a large ligand, or was on Mo or a silicide.", "In all 26 whole reactions that were checked against tabulated enthalpies (of metal halides, carbonyls and RuO₄), all four methods put the way from the gaseous precursor to the film too far uphill, by a mean 1.6 to 1.9 eV a molecule (47% to 57% of the mean size). Their spread doesn't show this error, and how it's shared among the steps is unknown.", "A random 162 steps were searched again on PET-MAD alone, about three times as hard and from another seed. In rev-vdW-DF2 its top was over 0.1 eV lower (about 14% of a typical barrier) in 24, and that much higher in 11. Only 10 of the lower ones were converged saddles that lead to the products, and those were at most 0.5 eV lower.", "As a test of the program alone, VASP made r²SCAN+rVV10 single points on the same structures for 1099 steps of smaller fragments without spin. Its barriers differed from our DFT code's by a mean 0.004 eV (0.6% of their mean size), and by at most 0.03."], "outcome": "The top is a saddle that was converged on DFT's forces, with a negative curvature along its mode. DFT relaxations from its two sides gave the structures before and after it. Those could stop at 0.05 eV/Å, so either may be a shelf and no true minimum.", "top_above_the_reactants_eV": {"rev-vdW-DF2": 0.64, "r²SCAN+rVV10": 0.69, "optB88-vdW": 0.63, "RPBE": 0.61, "range": "0.08 eV, 12% of their mean size (0.06 eV without RPBE)"}, "rates": {"about": "By transition-state theory, at kT/h over the highest in free energy of the top and the two sides, with no tunnelling, diffusion or count of equivalent paths. Where two fragments meet, a constant is per site, and is to be multiplied by both coverages. The adsorbate's atoms vibrate harmonically on a rigid slab, with imaginary modes and those under 50 cm⁻¹ raised to that, which understates the entropy of what is loosely bound.", "°C": [200, 300, 400], "forward": {"rev-vdW-DF2_zero_point_change_to_the_top_eV": -0.04, "rev-vdW-DF2_prefactor_over_the_top_at_300_°C_per_s": "1.1e+13", "log10_rate_constant_per_s": {"rev-vdW-DF2": [6.7, 7.8, 8.7], "r²SCAN+rVV10": [6.1, 7.4, 8.2], "optB88-vdW": [6.7, 7.8, 8.7], "RPBE": [6.9, 8.0, 8.8], "range": [0.8, 0.6, 0.6], "range_without_RPBE": [0.6, 0.4, 0.5]}}}, "in_rev-vdW-DF2": {"apart": {"Mo(NH)(CO)3*": "Mo to 4 Mo and 1 N; C to 1 Mo; O to 1 Mo; C to 2 Mo; O to 2 Mo; N to 2 Mo", "Mo(CO)3*": "Mo to 2 Mo and 1 N; C to 4 Mo; O to 1 Mo (×3); C to 2 Mo", "NH*": "N to 4 Mo"}, "along_the_path": {"before": {"eV_against_the_top_on_the_structures_mesh": -0.6, "parting_Mo1–N8_Å": 2.16, "bonded": "Mo to 4 Mo and 1 N; C to 1 Mo; O to 1 Mo; C to 2 Mo; O to 2 Mo; N to 2 Mo"}, "top": {"eV_against_the_top_on_the_structures_mesh": 0.0, "parting_Mo1–N8_Å": 3.05, "bonded": "Mo to 3 Mo and 1 N; C to 1 Mo; O to 1 Mo; C to 2 Mo; O to 2 Mo; N to 2 Mo"}, "after": {"eV_against_the_top_on_the_structures_mesh": -0.29, "parting_Mo1–N8_Å": 3.85, "bonded": "Mo to 3 Mo and 1 N; C to 1 Mo; O to 1 Mo; C to 2 Mo; O to 2 Mo; N to 4 Mo"}}, "at_the_top": {"bonds_to_the_slab_Å": {"Mo1–N(s)": [2.17], "Mo1–Mo(s)": [2.6, 3.05, 3.1], "C2–Mo(s)": [2.6], "O3–Mo(s)": [2.24], "C6–Mo(s)": [2.12, 2.32], "O7–Mo(s)": [2.2, 2.32], "N8–Mo(s)": [2.06, 2.13]}, "own_bonds_Å": {"Mo1–C2": 1.9, "C2–O3": 1.23, "Mo1–C4": 2.01, "C4–O5": 1.16, "Mo1–C6": 2.08, "C6–O7": 1.34, "N8–H9": 1.03}, "bader_charge_e": -2.06, "bader_charges_e": {"Mo1": 1.16, "C2": 0.4, "O3": -1.19, "C4": 0.78, "O5": -1.1, "C6": -0.09, "O7": -1.11, "N8": -1.27, "H9": 0.37}, "work_function_eV": {"clean": 4.15, "with_it": 4.78}, "d_band_centre_of_the_bonded_atoms_when_clean_eV": -0.31, "largest_move_of_a_slab_atom_Å": 0.27, "wavenumbers_cm-1": "243i 42 50 97 109 146 171 238 251 287 330 386 401 410 425 435 459 475 493 520 552 556 703 1075 1514 1954 3362", "structure_Å": "Mo1 0.00 0.00 1.75; C2 -0.09 1.90 1.74; O3 -0.29 3.11 1.75; C4 -0.60 0.21 3.66; O5 -1.01 0.38 4.73; C6 -1.88 -0.63 1.12; O7 -3.20 -0.53 1.33; N8 2.89 -0.72 1.05; H9 3.29 -0.75 1.99; Mo(s) -1.07 0.88 -0.45; N(s) 0.51 -0.60 -0.27; Mo(s) 2.20 0.87 -0.18; Mo(s) -1.13 -2.09 -0.23; Mo(s) -0.96 3.88 -0.25; Mo(s) -3.98 -2.01 -0.28; Mo(s) -3.91 0.82 -0.25; Mo(s) 2.05 -2.02 -0.31"}}, "notes_on_the_results": {"doubts": ["Mo(CO)3* has a ligand that touches its Mo only by another atom than the usual C, which is 2.81 Å away."]}, "run_times": ["a search for a fragment's poses with the learned potential PET-MAD (117 atoms): 1,901 s on 16 vCPUs (AMD EPYC).", "a search for a step's saddles with the learned potential PET-MAD (117 atoms): 1,968 s on 16 vCPUs (Intel Xeon).", "rev-vdW-DF2 search for a saddle and its ends in our DFT code, with the learned potential PET-MAD choosing the steps (117 atoms): 3,610 s on 16 vCPUs (Intel Xeon).", "rev-vdW-DF2 relaxation of a slab in our DFT code (108 atoms): 56 s on 16 vCPUs (AMD EPYC).", "rev-vdW-DF2 single point on a slab in our DFT code, with a search for lower electronic states, 3 runs (108 to 117 atoms): 31 to 1,487 s each on 16 vCPUs (AMD EPYC, Intel Xeon).", "r²SCAN+rVV10 single point on a slab in our DFT code, with a search for lower electronic states, 2 runs (108 to 117 atoms): 227 to 774 s each on 16 vCPUs (AMD EPYC, Intel Xeon).", "optB88-vdW single point on a slab in our DFT code, with a search for lower electronic states, 2 runs (108 to 117 atoms): 95 to 283 s each on 16 vCPUs (Intel Xeon).", "RPBE single point on a slab in our DFT code, with a search for lower electronic states, 2 runs (108 to 117 atoms): 83 to 122 s each on 16 vCPUs (AMD EPYC, Intel Xeon).", "searches for saddles and their ends with a learned potential, and not DFT (117 atoms): 45 s on one shared H100.", "rev-vdW-DF2 force constants of an adsorbate by finite differences in our DFT code, 2 runs (117 atoms): 603 to 1,229 s each on 16 vCPUs (AMD EPYC)."]}